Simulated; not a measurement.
{"formula": "K4MnNp3O12", "space_group": "Im-3m", "property": "relaxed structure and formation energy", "method": {"name": "r²SCAN", "program": "dft", "known_error": "On compounds of Pa to Cm in our tests, with or without rVV10, it missed over 50 measured formation enthalpies by 0.07 to 0.08 eV per atom and 147 volumes by 2.2% on average."}, "notes": ["A learned potential took the relaxation's first steps, and DFT finished it. No distortion of lower symmetry was looked for, except any that an order of spins or orbitals brings, so the crystal may be unstable against one.", "The values with spin–orbit coupling rest on a further run, with no atom moved and the spins started along c. All the others leave it out. With Pa to Cm we haven't tested the coupling's effect on the formation energy against measurement, and it can differ much between functionals and between programs.", "The hull is built from a list of measured and predicted phases of these elements, in the same method. Most of those were relaxed by a learned potential and then loosely by DFT, which in a few left the potential's cell as it was.", "In our tests the cohesive energies of 22 transition metals missed by 0.4 eV per atom on average, and a compound carries its elements' errors in proportion.", "In our tests the cohesive energies of Th to Cm missed by up to 1 eV per atom.", "A label such as O1 counts that element's sites, in the structure's order.", "Our list of phases has no other structure of this formula, so none was compared.", "A partly filled 5f shell has several states in r²SCAN, and a calculation can end in one that is up to 0.1 eV per atom above the lowest, with another gap and another ranking of the magnetic orders.", "The moments on neptunium are the spins alone, without the orbital moment, which opposes the spin and is usually as large or larger. The real moments on neptunium, and their order, may be quite different, or they may vanish.", "Neptunium has no stable isotope, so this crystal is radioactive.", "With spin–orbit coupling a gap in r²SCAN is usually too narrow, so it needn't be nearer the real one than the gap without.", "r²SCAN can choose the wrong magnetic order, or give one to a crystal that really has none."], "caution": "Some of these results are doubtful; see the notes after them.", "structure": {"cell": {"a": 8.413}, "sites": [["K", "8c", 0.25, 0.25, 0.25], ["Mn", "2a", 0, 0, 0], ["Np", "6b", 0, 0.5, 0.5], ["O", "12d", 0.25, 0, 0.5], ["O", "12e", 0.2659, 0, 0]], "relaxed_in": "r²SCAN", "before_relaxation": {"source": "a calculated one from the Alexandria database", "space_group": "Im-3m", "cell": {"a": 8.514}, "sites": [["K", "8c", 0.25, 0.25, 0.25], ["Mn", "2a", 0, 0, 0], ["Np", "6b", 0, 0.5, 0.5], ["O", "12d", 0.25, 0, 0.5], ["O", "12e", 0.2681, 0, 0]]}}, "values": {"formation_energy_eV_per_atom": -2.747, "energy_above_hull_meV_per_atom": 23, "cohesive_energy_eV_per_atom": 5.44, "band_gap_eV": 1.4, "density_g_per_cm3": 6.22, "volume_Å3_per_atom": 14.88, "magnetic_order": "antiferromagnetic", "kind_of_order_is_decided_in_this_method": true, "net_moment_μB_per_formula_unit": 0.0, "formation_energy_with_spin_orbit_eV_per_atom": -2.785, "band_gap_with_spin_orbit_eV": 0.97, "dimensions_of_bonding": 3, "is_polar": false, "nearest_neighbours_Å": {"Np–O": 1.97, "Mn–O": 2.24, "K–O": 2.97}, "neighbours": {"K": "12 O (6 at 2.97 and 6 at 2.98 Å) [KO₁₂ cuboctahedron]", "Mn": "6 O at 2.24 Å [MnO₆ octahedron]", "Np": "6 O (2 at 1.97 and 4 at 2.10 Å) [NpO₆ octahedron]", "O1": "2 Np at 2.10 Å (180° apart) and 4 K at 2.97 Å", "O2": "1 Np at 1.97 Å, 1 Mn at 2.24 Å and 4 K at 2.98 Å"}, "shortest_distances_of_other_pairs_Å": {"K–Mn": 3.64, "K–Np": 3.64}, "lowest_mixture_of_other_formulas": [{"formula": "K2NpO4", "space_group": "I4/mmm", "share_of_atoms": 0.613, "formation_energy_eV_per_atom": -2.722, "structure_is_from": "the Materials Project"}, {"formula": "KMn6O12", "space_group": "I4/m", "share_of_atoms": 0.158, "formation_energy_eV_per_atom": -2.087, "structure_is_from": "the Materials Project"}, {"formula": "NpO2", "space_group": "Fm-3m", "share_of_atoms": 0.138, "formation_energy_eV_per_atom": -3.689, "structure_is_from": "the Materials Project"}, {"formula": "K2Np2O7", "space_group": "Imma", "share_of_atoms": 0.092, "formation_energy_eV_per_atom": -2.895, "structure_is_from": "Alexandria"}], "energy_above_that_mixture_meV_per_atom": 23}, "notes_on_the_results": {"notes": ["Through its 6 O, Mn shares corners with 6 Np. Through its 6 O, Np shares corners with 2 Mn and 4 Np (Np–O–Np 180°). That count leaves out K.", "The formation energy is relative to bcc K, antiferromagnetic δ-Mn (lower in r²SCAN than its usual form), α-Np and O₂ molecules.", "Whether the band gap is direct is left open, since the calculated cell, of 40 atoms, is nearly 8 copies of a smaller one, whose bands it folds together. r²SCAN puts the filled 5f levels of neptunium too high and the empty ones too low, so the real gap may be much wider than r²SCAN's, as it was by 1.5 to 2 eV in our tests of three dioxides.", "Its band edges weren't searched for again with spin–orbit coupling, so its gap with that may be too wide."]}, "run_times": {"relaxation_and_ground_state": ["The learned potential PET-OMat, first guess at the structure, which DFT may not use (20 atoms): 11 s on 4 vCPUs (AMD EPYC).", "r²SCAN single point, 7 runs (spin-polarised): from 18 s (20 atoms, 3×3×3 k-mesh, light settings) to 55 s (40 atoms, 16 k-points, light settings) on 4 vCPUs (Intel Xeon), summing to 4.0 min.", "r²SCAN single point, 4 runs (spin-polarised): from 14 s (40 atoms, 16 k-points, light settings) to 30 s (20 atoms, 32 k-points) on 16 vCPUs, summing to 74 s.", "r²SCAN relaxation (20 atoms, 32 k-points, spin-polarised, 6 steps): 39 s on 16 vCPUs (AMD EPYC).", "r²SCAN single point with band energies, 3 runs (40 atoms, spin-polarised): from 21 s (3×3×3 k-mesh, bands at 10 k-points) to 46 s (5×5×5 k-mesh, bands at 26 k-points) on 16 vCPUs (AMD EPYC), summing to 98 s.", "r²SCAN+SOC single point with band energies (40 atoms, 3×3×3 k-mesh, bands at 10 k-points): 4.2 min on 16 vCPUs (AMD EPYC).", "Together these used 2.3 vCPU-hours."]}}